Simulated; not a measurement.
{"formula": "CaMg7Al5", "space_group": "Imm2", "property": "orbital make-up of the electronic states", "method": {"name": "r²SCAN, with Löwdin's projections of the states", "program": "our DFT code", "known_error": "In our tests on 61 crystals, our DFT code and VASP agreed within 0.05 eV on a centre and 1 point on a share nine times in ten, but another choice of orbitals often changes a share by 10 to 60% of itself, and typically moves a centre by 0.1 eV, or by 0.3 for an early metal's d and 0.7 for a metal's p."}, "notes": ["Our DFT code projects the states on free atoms' orbitals, made orthogonal by Löwdin's method, and our own script averages over energy, so counts and shares are approximate.", "A shell's centre is the mean energy of the middle 80% of its filled states, over all its element's atoms, and its marks are the means around their 10% and 90% points. Its count includes its share of the bonds, so a formally empty shell has one too.", "Energies are from the Fermi level, and states are counted down to −17 eV. A shell may have gaps between its marks, so its centre is a mean and needn't be a level. Weight in a distant band can pull a mark far out, and the centre too.", "Densities of states are of both spins, and are converged to about 5%, except beside narrow peaks and in dips. Those at the Fermi level are averaged over about 0.1 eV, so beside a steep edge they take in its tail.", "The empty d shell of Ca is projected on for the shares, and not for the counts.", "The d shell of Ca is wide enough to take in part of the neighbours' states, so its weight at the Fermi level can be too high."], "caution": "Some of these results are doubtful; see the notes after them.", "structure": {"cell": {"a": 5.561, "b": 9.833, "c": 9.951}, "sites": [["Ca", "2a", 0, 0, 0], ["Mg", "2a", 0, 0, 0.3446], ["Mg", "2a", 0, 0, 0.641], ["Mg", "2b", 0, 0.5, 0.2697], ["Mg", "4d", 0, 0.2922, 0.4918], ["Mg", "4d", 0, 0.3507, 0.9898], ["Al", "2b", 0, 0.5, 0.7129], ["Al", "8e", 0.2496, 0.2448, 0.2407]], "relaxed_in": "r²SCAN", "starting_structure": "a calculated one from the Alexandria database"}, "values": {"filled_shells": {"Al 3p": {"electrons_per_atom": 3.0, "centre_eV": -3.14, "lower_mark_eV": -6.4, "upper_mark_eV": -0.8}}, "states_at_the_fermi_level_per_eV_per_atom": 0.37, "mean_states_per_eV_per_atom_in_ranges_from_the_fermi_level": {"−1.5 to 0 eV": 0.38, "−0.3 to 0 eV": 0.37, "0 to 0.3 eV": 0.37, "0 to 1.5 eV": 0.43}, "shares_at_the_fermi_level_percent": {"Al 3p": 38, "Ca 3d": 9, "the rest": 53}, "states_at_the_fermi_level_per_eV_per_atom_of_its_element": {"Ca 3d": 0.44, "Al 3p": 0.37}}, "ground_state": {"method": "r²SCAN", "program": "our DFT code", "energy_above_hull_meV_per_atom": 24, "magnetic_order": "none"}, "notes_on_the_results": {"notes": ["Within 1.5 eV of the Fermi level the density of states, per eV and atom and averaged over about 0.1 eV, is highest (0.52) at +0.80 eV. Within 1.5 eV of the Fermi level it is lowest (0.35) at −0.75 eV.", "The rest of the states lies in shells that aren't named, such as most elements' outer s, or in no orbital, as between the atoms. At the Fermi level it is so large that the named shells are a poor description. Most metals' empty p shells aren't projected on, so their neighbours' counts and shares take in part of that weight."]}, "run_times": {"this_property": ["Our DFT code, r²SCAN single point with density of states, 2 runs (13 atoms, 8×8×8 k-mesh, 14×14×14 k-mesh for the density of states): 75 to 92 s each on 16 vCPUs (AMD EPYC).", "Of these, the runs added for the analysis of the shells (methods run: r²SCAN) used 20 vCPU-minutes.", "Of these, the runs added for the analysis of the Fermi level (methods run: r²SCAN) used 25 vCPU-minutes.", "A calculation may also rest on runs that weren't added for it."]}}